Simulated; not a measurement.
{"formula": "ZrRhGa4", "space_group": "Cmcm", "property": "Bader charges", "method": {"name": "r²SCAN, with Bader's analysis of the density", "program": "our DFT code", "known_error": "In our tests on over 100 crystals, our DFT code's and VASP's mean charges of an element differed by 0.01 e in the median, and by about 0.3 e at most, in perchlorates, where our DFT code's match a calculation with all the electrons."}, "notes": ["Sites are numbered by element in the order of the structure's list, and are given only where an element's atoms differ by 0.05 e or more.", "A Bader charge is not an oxidation state: in a salt it's usually smaller, and in an alloy it also counts how the atoms share the space.", "Our own script averages the atoms' charges, and gives any maximum of the density on a bond between two like atoms of a non-metal or metalloid to those atoms.", "Electrons between the atoms, as in an electride, count as an atom's unless the density has a maximum there."], "structure": {"cell": {"a": 4.075, "b": 15.087, "c": 6.496}, "sites": [["Zr", "4c", 0, 0.3801, 0.25], ["Rh", "4c", 0, 0.7205, 0.25], ["Ga", "4a", 0, 0, 0], ["Ga", "4c", 0, 0.5607, 0.25], ["Ga", "8f", 0, 0.1776, 0.0449]], "relaxed_in": "r²SCAN", "starting_structure": "a calculated one from the Alexandria database"}, "values": {"mean_charges_e": {"Zr": 1.51, "Rh": -1.19, "Ga": -0.08}, "charges_of_unlike_sites_e": {"Ga1": -0.32, "Ga2": -0.15, "Ga3": 0.08}, "mean_basin_volumes_Å3": {"Zr": 15.7, "Rh": 19.1, "Ga": 16.3}}, "ground_state": {"method": "r²SCAN", "program": "our DFT code", "energy_above_hull_meV_per_atom": 107, "magnetic_order": "none"}, "run_times": {"this_property": ["Our DFT code, r²SCAN single point with Bader charges (12 atoms, 480 k-points): 24 s on 16 vCPUs (Intel Xeon)."]}}